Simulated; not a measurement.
{"formula": "BaPuCl6", "space_group": "R-3", "property": "magnetic ground state among collinear orders", "method": {"name": "r²SCAN+rVV10", "program": "dft", "known_error": "On compounds of Ce, Yb and the actinides in our tests, it told rightly whether a magnet has a net moment or is an antiferromagnet in 29 of 41, and gave moments to 30 of 43 that have no magnetic order."}, "notes": ["The moments are spins alone, and a site's is that within a sphere whose radius is about 0.4 of its atom's shortest bond.", "The values with spin–orbit coupling rest on a further run, with no atom moved and the spins started along c. All the others leave it out. A small change in an actinide's spin doesn't show that the coupling matters little.", "A partly filled 5f shell has several states in r²SCAN, and a calculation can end in one that is up to 0.1 eV per atom above the lowest, with another gap and another ranking of the magnetic orders.", "The moments on plutonium are the spins alone, without the orbital moment, which opposes the spin and is usually as large or larger. The real moments on plutonium, and their order, may be quite different, or they may vanish.", "r²SCAN puts the filled 5f levels of plutonium too high and the empty ones too low, so the real gap may be much wider than r²SCAN's, as it was by 1.5 to 2 eV in our tests of three dioxides."], "caution": "Some of these results are doubtful; see the notes after them.", "values": {"magnetic_order": "ferromagnetic", "kind_of_order_is_decided_in_this_method": false, "net_moment_μB_per_formula_unit": 4.0, "magnetisation_T": 0.18, "site_moments_μB": {"Pu": 3.85}, "with_spin_orbit": {"sizes_of_spin_moments_μB": {"Pu": 3.67}, "net_spin_moment_μB_per_formula_unit": 3.84}, "without_it_on_the_same_k_points": {"sizes_of_spin_moments_μB": {"Pu": 3.85}, "net_spin_moment_μB_per_formula_unit": 4.0}, "list_of_orders": [{"order": "parallel spins", "energy_meV_per_magnetic_atom": 0}, {"order": "spins opposed in none of the Pu–Pu pairs at 6.69 Å and all at 7.59 Å", "energy_meV_per_magnetic_atom": 0.2}, {"order": "spins opposed in 2/3 of the Pu–Pu pairs at 6.69 Å and 1/3 at 7.59 Å", "energy_meV_per_magnetic_atom": 0.3}, {"order": "spins opposed in 2/3 of the Pu–Pu pairs at 6.69 Å and 2/3 at 7.59 Å", "energy_meV_per_magnetic_atom": 0.4}]}, "structure": {"cell": {"a": 6.695, "c": 19.609}, "sites": [["Ba", "3a", 0, 0, 0], ["Pu", "3b", 0, 0, 0.5], ["Cl", "18f", -0.0002, 0.3814, 0.0878]], "relaxed_in": "r²SCAN+rVV10", "starting_structure": "a calculated one from the Open Quantum Materials Database"}, "ground_state": {"method": "r²SCAN+rVV10", "program": "dft", "energy_above_hull_meV_per_atom": 56}, "notes_on_the_results": {"notes": ["By their coarse meshes of k-points, the list's energies can be several meV off.", "The lowest orders that were compared lie within 1 meV per magnetic atom of each other, so in this method the crystal would order only below about 10 K, if at all, unless other pairs of spins couple more strongly.", "The magnetic order is undecided, since the lowest states are too close to rank with confidence. One of them has opposed spins and no net moment, and the values are for another.", "This is the lowest state found from four collinear starts. The list's distances and energies, per Pu, are from rougher runs with fewer k-points, on the structure relaxed from parallel spins. With the full k-points, and relaxed only where that promised a gain, the best other state lies 0.3 meV per Pu higher. The gap depends on the order: in r²SCAN+rVV10 and on the same k-points, another state, with opposed spins and no net moment, has a gap that is 0.10 eV wider."]}}